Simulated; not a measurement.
{"formula": "CrO(PO4)", "space_group": "Cc", "property": "refractive index and optical absorption", "method": {"name": "r²SCAN+U by independent particles, moved to HSE06's gap, without excitons, local fields, phonons or spin–orbit coupling", "program": "dft", "known_error": "We have no test on magnets, and in our tests on 54 other crystals with direct gaps over 1.2 eV, it missed the refractive index measured below the gap by 3% on average."}, "notes": ["In a magnet one shift for all transitions is crude, and those within an ion's own shell, which colour many such crystals, are missing.", "The onsets share the error of HSE06's gap. In our tests on 44 magnetic insulators of 3d metals, HSE06 missed the measured gap, mostly an edge of absorption, by 0.7 eV on average, and was usually too wide.", "The remaining notes are on the crystal's structure and ground state.", "In our tests on oxides, the gap in r²SCAN with a U missed measured ones by 0.5 eV on average, and was about as often too wide as too narrow.", "r²SCAN+U can choose the wrong magnetic order, or give one to a crystal that really has none."], "caution": "The crystal's structure or ground state is in some doubt; see the notes after the results.", "structure": {"cell": {"a": 7.088, "b": 6.885, "c": 7.765, "beta": 100.59}, "sites": [["Cr", "4a", 0, 0.2072, 0], ["P", "4a", 0.2094, 0.4602, 0.7235], ["O", "4a", 0.0266, 0.424, 0.1466], ["O", "4a", 0.1308, 0.0506, 0.097], ["O", "4a", 0.1658, 0.3313, 0.8702], ["O", "4a", 0.2708, 0.335, 0.5798], ["O", "4a", 0.3748, 0.3958, 0.2876]], "relaxed_in": "r²SCAN+U (U = 1 eV on Cr)", "starting_structure": "a calculated one from the Alexandria database"}, "values": {"refractive_index_at_long_wavelengths": 1.88, "electronic_permittivity": 3.52, "refractive_index_at_589_nm": 1.93, "refractive_index_at_589_nm_by_polarisation": {"at 24° from a": 1.89, "at 35° from c": 1.95, "along b": 1.97}, "birefringence_at_long_wavelengths": 0.071, "birefringence_at_589_nm": 0.077, "abbe_number": 20, "onset_of_direct_absorption_at_1_per_μm_eV": 3.53, "onset_above_band_gap_eV": 0.08, "onset_of_direct_absorption_at_10_per_μm_eV": 4.09, "direct_absorption_at_589_nm_per_μm": 0, "efficiency_of_an_ideal_solar_cell_0.5_μm_thick_by_direct_absorption_percent": 1.1}, "ground_state": {"method": "r²SCAN+U", "program": "dft", "energy_above_hull_meV_per_atom": 42, "magnetic_order": "antiferromagnetic"}, "notes_on_the_results": {"notes": ["Every transition is moved up by 1.58 eV, which makes the least direct gap 3.49 eV, as in HSE06. The band gap in HSE06 is 3.45 eV, and without phonons nothing is absorbed between the two.", "The transition across r²SCAN+U's least direct gap is forbidden or nearly so: its Kane energy 2|p|²/m is under 0.01 eV. The first transition at that point whose mean Kane energy is 1 eV or more lies 3.02 eV higher.", "The polarisations' onsets lie close together: their spread, from where one reaches 1 per μm to where all do, is 0.06 eV.", "Up to 10 eV, the mean ε₂, smoothed by 0.1 eV, has peaks of 2.6 at 4.7 eV, 3.2 at 5.5 eV, 4.2 at 6.4 eV and 3.5 at 7.8 eV.", "The remaining notes are on the crystal's structure and ground state.", "Another structure of this formula, one from the Materials Project in space group P4/n, lies 15 meV per atom below the crystal."]}, "run_times": {"this_property": ["HSE06 single point with band energies (28 atoms, 3×3×3 k-mesh, bands at 10 k-points, spin-polarised): 92 s on 16 vCPUs (AMD EPYC).", "r²SCAN+U single point with independent-particle optics (28 atoms, 120 k-points, 60-point k-mesh for the optics, 200 bands, k·p interpolation between the k-points, spin-polarised): 94 s on 16 vCPUs (AMD EPYC).", "r²SCAN+U single point with independent-particle optics (28 atoms, 120 k-points, 1 k-point for the optics, 60 empty bands, spin-polarised): 78 s on 16 vCPUs (Intel Xeon).", "Together these used 70 vCPU-minutes."]}}